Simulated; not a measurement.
{"formula": "Sc4Ir3Al16", "space_group": "P4/mmm", "property": "Mössbauer parameters", "of": {"nucleus": "193Ir"}, "method": {"name": "r²SCAN", "program": "dft", "known_error": "These runs use's own PAW data, which differ from the ground state's."}, "notes": ["Spin–orbit coupling is left out, which can move the gradients at and beside Ir. In our tests it moved some heavy elements' by next to nothing, and Bi's in Bi₂Se₃ by over half."], "structure": {"cell": {"a": 6.005, "c": 10.968}, "sites": [["Sc", "4i", 0, 0.5, 0.1912], ["Ir", "1a", 0, 0, 0], ["Ir", "2e", 0, 0.5, 0.5], ["Al", "2g", 0, 0, 0.2191], ["Al", "2h", 0.5, 0.5, 0.1935], ["Al", "4j", 0.2831, 0.2831, 0], ["Al", "8r", 0.2502, 0.2502, 0.3773]], "relaxed_in": "r²SCAN", "starting_structure": "a calculated one from the Alexandria database"}, "values": {"sites": {"Ir1": {"isomer_shift_mm_per_s": 0.62, "quadrupole_splitting_mm_per_s": -1.13, "Vzz_1e21_V_per_m2": -7.32, "asymmetry": 0, "Vzz_axis": "along c (towards a neighbouring Al)"}, "Ir2": {"isomer_shift_mm_per_s": 0.75, "quadrupole_splitting_mm_per_s": 1.18, "Vzz_1e21_V_per_m2": 7.16, "asymmetry": 0.67, "Vzz_axis": "along c"}}, "mean_isomer_shift_mm_per_s": 0.71}, "ground_state": {"method": "r²SCAN", "program": "dft", "energy_above_hull_meV_per_atom": 53, "magnetic_order": "none"}, "notes_on_the_results": {"notes": ["The parameters are for atoms at rest. Velocities are for the γ ray of 73 keV. The splitting has the sign of eQVzz, for the ground level's tabulated quadrupole moment Q of +751 mb (Stone, IAEA, INDC(NDS)-0833, 2021). A site's number counts its element's sites in the structure's order.", "By Löwdin's projections in the DFT code, Ir1's d orbitals hold 8.32 electrons, and dxy + dx²−y² − (dxz + dyz)/2 − dz² is −0.01, with z along the axis of Vzz; Ir2's d orbitals hold 8.25 electrons, and dxy + dx²−y² − (dxz + dyz)/2 − dz² is +0.01, with z along the axis of Vzz. These counts move charge from anions to cations, so they compare only between sites with like neighbours, and to about 0.03 electron. A positive imbalance makes Vzz more positive, but uneven p orbitals, which aren't counted, often outweigh it.", "The isomer shift is against Ir metal, from the density at the nucleus by a straight line that is fitted to the measured shifts of 7 sites. So few sites make the known error itself unsure, and five of them are complex ions, which we calculated in salts of our own choice."]}, "run_times": {"this_property": ["r²SCAN single point with electric field gradients (23 atoms, 486 k-points): 62 s on 4 vCPUs (Intel Xeon).", "r²SCAN single point with electric field gradients on a coarser k-mesh as a check (23 atoms, 216 k-points): 29 s on 4 vCPUs (Intel Xeon).", "r²SCAN single point (23 atoms, 216 k-points): 11 s on 16 vCPUs (AMD EPYC).", "Together these used 9.0 vCPU-minutes."]}}